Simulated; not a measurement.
{"formula": "BiNi2FeO6", "space_group": "R3", "property": "infrared spectrum", "method": {"name": "r²SCAN+U (U = 2.4 eV on Ni and 2.5 eV on Fe), from the harmonic vibrations at Γ and the Born charges, with those charges from Berry phases, and with the electronic permittivity in HSE06", "program": "dft", "known_error": "In our tests of r²SCAN on 200 measured infrared and Raman lines of 41 crystals, half of the frequencies were within 1.6% and nine in ten within 7%, soft ones worst, but no intensity was compared with a measurement; none of those tests was on a magnet."}, "notes": ["In our tests HSE06's electronic permittivity was 5% below the measured one in MnO, and 7 to 25% below PBEsol+U's in four oxides.", "By symmetry, the optical modes are 9A + 9E, seen in both Raman and infrared spectra.", "Only a few kinds of bond are examined in naming a mode's motion, so it may also stretch others.", "The lines are at their harmonic, transverse frequencies. Stability away from Γ wasn't calculated. Intensities are areas, averaged over directions and for a mole of the formula as it's written. A relative one has the largest as 100. Brackets give the direction of the field that is absorbed. Only the main shares of the kinetic energy are given.", "r²SCAN can greatly overstate the polar distortion of a salt of Pb or Bi, and the frequencies and the static permittivity may then be well off.", "The values leave out spin–orbit coupling.", "The remaining notes are on the crystal's structure and ground state.", "A non-collinear magnetic order, of which none was calculated, may be lower.", "In our tests on oxides, the gap in r²SCAN with a U missed measured ones by 0.5 eV on average, and was about as often too wide as too narrow.", "r²SCAN+U can choose the wrong magnetic order, or give one to a crystal that really has none."], "structure": {"cell": {"a": 5.206, "c": 14.03}, "sites": [["Bi", "3a", 0, 0, 0], ["Ni", "3a", 0, 0, 0.2051], ["Ni", "3a", 0, 0, 0.7048], ["Fe", "3a", 0, 0, 0.4975], ["O", "9b", 0.0031, 0.693, 0.1052], ["O", "9b", 0.043, 0.367, 0.2698]], "relaxed_in": "r²SCAN+U (U = 2.4 eV on Ni and 2.5 eV on Fe)", "starting_structure": "a calculated one from the Alexandria database"}, "values": {"infrared_active_lines": 18, "strongest_line_cm-1": 432, "its_intensity_km_per_mol": 1769, "total_intensity_km_per_mol": 7036, "highest_polar_longitudinal_frequency_cm-1": 626, "lines": [{"frequency_cm-1": 155, "symmetry": "A (∥ c)", "relative_intensity": 2, "raman_active": true, "kinetic_energy": "Ni 47%, Bi 36%"}, {"frequency_cm-1": 184, "symmetry": "E (⊥ c)", "relative_intensity": 8, "raman_active": true, "kinetic_energy": "Bi 42%, Ni 34%, Fe 15%"}, {"frequency_cm-1": 208, "symmetry": "A (∥ c)", "relative_intensity": 10, "raman_active": true, "kinetic_energy": "Ni 46%, Fe 44%"}, {"frequency_cm-1": 226, "symmetry": "E (⊥ c)", "relative_intensity": 12, "raman_active": true, "kinetic_energy": "Ni 61%, Fe 35%"}, {"frequency_cm-1": 262, "symmetry": "E (⊥ c)", "relative_intensity": 2, "raman_active": true, "kinetic_energy": "Ni 45%, O 28%, Fe 22%"}, {"frequency_cm-1": 289, "symmetry": "E (⊥ c)", "relative_intensity": 4, "raman_active": true, "kinetic_energy": "O 76%, Ni 15%"}, {"frequency_cm-1": 290, "symmetry": "A (∥ c)", "relative_intensity": 29, "raman_active": true, "kinetic_energy": "Ni 41%, Fe 29%, O 24%"}, {"frequency_cm-1": 302, "symmetry": "A (∥ c)", "relative_intensity": 26, "raman_active": true, "kinetic_energy": "O 53%, Ni 35%"}, {"frequency_cm-1": 326, "symmetry": "E (⊥ c)", "relative_intensity": 62, "raman_active": true, "kinetic_energy": "O 87%", "motion": "stretches Ni–O"}, {"frequency_cm-1": 389, "symmetry": "A (∥ c)", "relative_intensity": 0, "raman_active": true, "kinetic_energy": "O 98%"}, {"frequency_cm-1": 397, "symmetry": "E (⊥ c)", "relative_intensity": 37, "raman_active": true, "kinetic_energy": "O 91%", "motion": "stretches Ni–O"}, {"frequency_cm-1": 432, "symmetry": "E (⊥ c)", "relative_intensity": 100, "raman_active": true, "kinetic_energy": "O 91%", "motion": "stretches Ni–O"}, {"frequency_cm-1": 438, "symmetry": "A (∥ c)", "relative_intensity": 27, "raman_active": true, "kinetic_energy": "O 94%", "motion": "stretches Ni–O"}, {"frequency_cm-1": 497, "symmetry": "E (⊥ c)", "relative_intensity": 21, "raman_active": true, "kinetic_energy": "O 97%", "motion": "stretches Fe–O and Ni–O"}, {"frequency_cm-1": 509, "symmetry": "A (∥ c)", "relative_intensity": 26, "raman_active": true, "kinetic_energy": "O 98%", "motion": "stretches Fe–O and Ni–O"}, {"frequency_cm-1": 522, "symmetry": "A (∥ c)", "relative_intensity": 12, "raman_active": true, "kinetic_energy": "O 99%", "motion": "stretches Ni–O"}, {"frequency_cm-1": 581, "symmetry": "E (⊥ c)", "relative_intensity": 20, "raman_active": true, "kinetic_energy": "O 97%"}, {"frequency_cm-1": 610, "symmetry": "A (∥ c)", "relative_intensity": 0, "raman_active": true, "kinetic_energy": "O 100%", "motion": "stretches Fe–O"}]}, "ground_state": {"method": "r²SCAN+U", "program": "dft", "energy_above_hull_meV_per_atom": 26, "magnetic_order": "ferrimagnetic"}, "notes_on_the_results": {"notes": ["The Born charges, as means over directions and each element's atoms, are 4.94 for Bi, 1.89 for Ni, 4.11 for Fe and −2.14 for O. A line's dipole needn't follow from the mean Born charges, since their principal values run from −3.06 to −1.41 for O."]}, "run_times": {"this_property": ["r²SCAN+U finite-difference Γ-point phonons with their ground state (10 atoms, 6×6×6 k-mesh, spin-polarised): 2.2 min on 16 vCPUs (AMD EPYC).", "r²SCAN+U single point with Berry-phase polarisation (10 atoms, 7×7×7 k-mesh, spin-polarised): 40 s on 4 vCPUs (Intel Xeon).", "r²SCAN+U single point with Berry-phase polarisation, 20 runs (10 atoms, 7×7×7 k-mesh, spin-polarised): 14 to 26 s each on 16 vCPUs (AMD EPYC), summing to 6.2 min.", "HSE06 single point (10 atoms, 98 k-points, spin-polarised): 31 s on 16 vCPUs (AMD EPYC).", "HSE06 DFPT permittivity and Born charges with their ground state (10 atoms, 98 k-points, further k-points of its own for the field's response, spin-polarised): 7.1 min on 32 vCPUs (Intel Xeon).", "Together these used 6.2 vCPU-hours."]}}